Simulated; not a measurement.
{"formula": "C28H12F4I2N2", "space_group": "P-1", "property": "refractive index and optical absorption", "method": {"name": "r²SCAN+rVV10 by independent particles, moved to HSE06's gap, without excitons, local fields, phonons or spin–orbit coupling", "program": "dft", "known_error": "In our tests on three crystals of molecules or rare-gas atoms the refractive index was 6 to 9% too high, partly because their relaxed cells are denser than the measured ones."}, "notes": ["Local fields, which are strong in a molecule or a molecular ion, would lower the index most along its bonds, and can halve the birefringence. If p, d or f levels of I form a band edge, spin–orbit coupling mixes them, which can brighten a weak or forbidden transition, though not one that parity forbids, and can shrink the spread between polarisations.", "The onsets rest on HSE06's gap, which is too narrow in such crystals, and leave out excitons, which lower a real edge and so take back much of that error, or reverse it. In our two tests, that gap lay 0.3 and 0.4 eV above the measured edge of absorption.", "Coordinates of k are in the reciprocal axes of the conventional cell."], "caution": "The crystal's structure or ground state is in some doubt; see the notes after the results.", "structure": {"cell": {"a": 3.951, "b": 7.274, "c": 19.932, "alpha": 80.95, "beta": 84.55, "gamma": 82.56}, "sites": [["C", "2i", 0.0154, 0.0348, 0.0287], ["C", "2i", 0.0233, 0.0467, 0.2045], ["C", "2i", 0.0473, 0.0961, 0.0812], ["C", "2i", 0.0949, 0.1579, 0.1426], ["C", "2i", 0.199, 0.2497, 0.2676], ["C", "2i", 0.2249, 0.3319, 0.144], ["C", "2i", 0.2793, 0.377, 0.2088], ["C", "2i", 0.3008, 0.4578, 0.085], ["C", "2i", 0.3451, 0.3698, 0.5502], ["C", "2i", 0.4107, 0.5464, 0.2128], ["C", "2i", 0.4298, 0.6211, 0.0902], ["C", "2i", 0.4147, 0.3358, 0.4834], ["C", "2i", 0.4316, 0.5368, 0.5653], ["C", "2i", 0.4854, 0.6654, 0.1542], ["H", "2i", 0.0754, 0.0862, 0.7943], ["H", "2i", 0.2404, 0.28, 0.3176], ["H", "2i", 0.2528, 0.4251, 0.0358], ["H", "2i", 0.4502, 0.5801, 0.2624], ["H", "2i", 0.4874, 0.7188, 0.045], ["H", "2i", 0.4137, 0.2044, 0.8437], ["N", "2i", 0.074, 0.0916, 0.2653], ["I", "2i", 0.1458, 0.1705, 0.6262], ["F", "2i", 0.3314, 0.1805, 0.4643], ["F", "2i", 0.3699, 0.5785, 0.629]], "relaxed_in": "r²SCAN+rVV10", "starting_structure": "a measured one from the Crystallography Open Database"}, "values": {"refractive_index_at_long_wavelengths": 2.05, "electronic_permittivity": 4.19, "refractive_index_at_589_nm": 2.25, "refractive_index_at_589_nm_by_polarisation": {"at 31° from a": 1.58, "at 38° from b": 2.26, "at 21° from c": 2.76}, "birefringence_at_long_wavelengths": 0.808, "birefringence_at_589_nm": 1.176, "abbe_number": null, "onset_of_direct_absorption_at_1_per_μm_eV": 2.53, "onset_above_band_gap_eV": 0.0, "onset_of_direct_absorption_at_10_per_μm_eV": 2.72, "direct_absorption_at_589_nm_per_μm": 0, "efficiency_of_an_ideal_solar_cell_0.5_μm_thick_by_direct_absorption_percent": 10.9}, "ground_state": {"method": "r²SCAN+rVV10", "program": "dft", "energy_above_hull_meV_per_atom": 401, "magnetic_order": "none"}, "notes_on_the_results": {"notes": ["Every transition is moved up by 0.73 eV, which makes the least direct gap 2.53 eV, as in HSE06. That is also its band gap.", "The transition across r²SCAN+rVV10's least direct gap, at the zone-boundary point k = (0, 0.5, 0.5), is weak: its Kane energy 2|p|²/m is 0.12 eV, as a mean over polarisations. The first transition at that point whose mean Kane energy is 1 eV or more lies 0.32 eV higher.", "Some polarisation reaches 1 per μm at 2.53 eV, and at 3.57 eV all of them do, a spread of 1.04 eV. The first polarisation lies nearly perpendicular to the ab plane and the last at 24° from a, 80° apart. In between, the strongest absorption falls back to 1.9 per μm, at 2.66 eV.", "Up to 10 eV, the mean ε₂, smoothed by 0.1 eV, has 6 peaks, of which the lowest in energy and the most prominent are 4.0 at 3.3 eV, 6.3 at 5.2 eV, 4.9 at 6.0 eV and 2.5 at 9.2 eV.", "The mean index rises by 0.3660 from 656 to 486 nm, for an Abbe number of 3.4, which doesn't count, since the crystal absorbs at or near those wavelengths.", "Sunlight (AM1.5G) offers 5.8 mA/cm² above the band gap of 2.53 eV, of which a film 500 nm thick on a mirror, with no reflection at its front, absorbs 5.3. With only the radiative loss of a perfect absorber with that gap, a film's efficiency would be 10.9%.", "Spin–orbit coupling, which is left out, narrows the band gap by 0.06 eV, but hardly changes the least direct one.", "The remaining notes are on the crystal's structure and ground state.", "Its volume ends 7% smaller than in the measured structure from which it began. The calculation leaves out thermal and zero-point expansion.", "In our tests on crystals of molecules, so narrow a gap in r²SCAN+rVV10 was typically 25 to 40% narrower than HSE06's, which may itself be too narrow."]}, "run_times": {"this_property": ["HSE06 single point with band energies (48 atoms, 18 k-points, bands at 6 k-points): 18 s on 32 vCPUs (AMD EPYC).", "r²SCAN+rVV10 single point with independent-particle optics (48 atoms, 32 k-points, 226 bands, k·p interpolation between the k-points): 77 s on 16 vCPUs (Intel Xeon).", "r²SCAN+rVV10 single point with independent-particle optics (48 atoms, 32 k-points, 1 k-point for the optics, 65 empty bands): 43 s on 16 vCPUs (Intel Xeon).", "Together these used 42 vCPU-minutes."]}}